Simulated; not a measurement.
{"formula": "Cs2Cu3AcF12", "space_group": "R-3m", "property": "band gap", "method": {"name": "HSE06, without phonons or spin–orbit coupling", "program": "dft", "known_error": "In our tests HSE06 and r²SCAN disagreed on which magnets are half-metals, as on Co₂MnSi and Co₂FeSi, and we have no test of one spin's gap against measurement."}, "notes": ["HSE06 exaggerates a metal's splitting of the spins, and can make a half-metal of one that really has no such gap, or no moments.", "The calculation keeps the crystal's symmetry, so it could miss a gap that needs orbitals or charges to order, or atoms to pair.", "The remaining notes are on the crystal's structure and ground state.", "Without a U, r²SCAN can turn an insulating oxide or halide with moments into a metal.", "r²SCAN can give a metal moments that are too large, or that the real one lacks, and can choose the wrong order."], "caution": "The crystal's structure or ground state is in some doubt; see the notes after the results.", "values": {"band_gap_eV": 0.0, "gap_of_one_spin_eV": 7.49}, "structure": {"cell": {"a": 7.685, "c": 16.78}, "sites": [["Cs", "6c", 0, 0, 0.3935], ["Cu", "9d", 0.5, 0, 0.5], ["Ac", "3a", 0, 0, 0], ["F", "18h", 0.1197, 0.8803, 0.147], ["F", "18h", 0.1558, 0.8442, 0.7216]], "relaxed_in": "r²SCAN", "starting_structure": "a calculated one from the Alexandria database"}, "ground_state": {"method": "r²SCAN", "program": "dft", "energy_above_hull_meV_per_atom": 28, "band_gap_eV": 0.0, "band_gap_with_spin_orbit_eV": 0.0, "magnetic_order": "ferromagnetic", "kind_of_order_is_decided_in_this_method": false}, "notes_on_the_results": {"notes": ["The bands touch, cross or nearly do, so any gap is under 0.05 eV.", "The band edges aren't followed once the gap has closed, so how far the bands overlap or have crossed is unknown.", "It is a half-metal in HSE06: the majority spin has a gap of 7.49 eV, with the Fermi level about 1.4 eV above the gap's lower edge.", "In r²SCAN it is a half-metal too.", "The remaining notes are on the crystal's structure and ground state.", "The magnetic order is undecided, since the lowest states are too close to rank with confidence."]}, "run_times": {"this_property": ["HSE06 single point with band energies, 2 runs (18 atoms, 3×3×3 k-mesh, bands at 7 k-points, spin-polarised): 84 to 88 s each on 32 vCPUs (Intel Xeon).", "PBEsol+U single point, 2 runs (18 atoms, 2×2×2 k-mesh, spin-polarised): 21 to 23 s each on 4 vCPUs (Intel Xeon).", "PBEsol+U search for the lowest filling of the orbitals (18 atoms, 2×2×2 k-mesh, spin-polarised, light settings): 21 s on 4 vCPUs (Intel Xeon).", "Together these used 96 vCPU-minutes."]}}